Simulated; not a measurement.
{"formula": "MgZrN2", "space_group": "Pnma", "property": "Seebeck coefficient against doping and temperature", "of": {"carriers": "holes"}, "method": {"name": "Boltzmann equation at a constant relaxation time, on HSE06's bands with spin–orbit coupling, as our own script fitted them to its levels and r²SCAN's", "program": "The DFT code and BoltzTraP2 26.3.1", "known_error": "In our only tests with gaps over 1 eV in r²SCAN, on three oxides and TiCoSb, whose gaps reach 2.2 eV, it fell short of all 14 measured coefficients, typically by a third."}, "notes": ["BoltzTraP2 interpolated the bands from 225 k-points that symmetry leaves distinct, and misses further points near the edges by about 2 meV.", "Each mass is that of one parabolic band with as many holes and the same conductivity or Seebeck coefficient.", "The values without an axis are for grains of all orientations side by side.", "While one sign of carrier conducts, the coefficient depends on how the relaxation time changes with energy, and not on its length. The second set of values has scattering in proportion to the density of states, which in doped crystals missed measurements by more, nearly always falling short, and sometimes had the wrong sign.", "Doping only moves the Fermi level in the static crystal's bands, which is crude at 10²¹ per cm³. Phonon drag and polarons are left out, and whether the crystal can be so doped or so heated isn't calculated.", "The remaining notes are on the crystal's structure and ground state.", "The gap in r²SCAN is typically 20 to 30% too narrow, by our tests."], "caution": "The crystal's structure or ground state is in some doubt; see the notes after the results.", "values": {"net_doping_per_cm3": [1e+18, 1e+19, 1e+20, 1e+21], "seebeck_coefficient_microvolt_per_K": {"300 K": [440, 247, 89, 26], "600 K": [534, 338, 157, 60], "900 K": [595, 398, 212, 94]}, "seebeck_coefficient_with_scattering_by_density_of_states_microvolt_per_K": {"300 K": [388, 199, 57, -4], "600 K": [479, 283, 109, -4], "900 K": [532, 335, 149, 8]}, "seebeck_coefficient_by_axis_microvolt_per_K": {"a": {"300 K": [438, 245, 87, 12], "600 K": [528, 332, 150, 40], "900 K": [584, 387, 199, 73]}, "b": {"300 K": [441, 248, 90, 29], "600 K": [536, 339, 160, 64], "900 K": [599, 402, 216, 98]}, "c": {"300 K": [438, 245, 87, 15], "600 K": [528, 332, 151, 45], "900 K": [584, 387, 199, 74]}}, "conductivity_over_relaxation_time_1e18_per_ohm_m_s": {"300 K": [0.06, 0.6, 5.8, 48], "600 K": [0.058, 0.57, 5.6, 45], "900 K": [0.054, 0.54, 5.3, 41]}, "conductivity_over_relaxation_time_by_axis_1e18_per_ohm_m_s": {"a": {"300 K": [0.022, 0.22, 2.1, 14], "600 K": [0.021, 0.21, 2.0, 13], "900 K": [0.019, 0.19, 1.8, 11]}, "b": {"300 K": [0.13, 1.3, 13, 120], "600 K": [0.13, 1.3, 13, 110], "900 K": [0.12, 1.2, 12, 99]}, "c": {"300 K": [0.024, 0.24, 2.2, 14], "600 K": [0.022, 0.22, 2.1, 14], "900 K": [0.02, 0.2, 1.9, 12]}}, "fermi_level_below_the_valence_band_top_eV": {"300 K": [-0.07, 0.0, 0.11, 0.45], "600 K": [-0.19, -0.07, 0.09, 0.43], "900 K": [-0.34, -0.16, 0.05, 0.39]}, "conductivity_mass_in_electron_masses": {"300 K": [0.47, 0.47, 0.49, 0.59], "600 K": [0.49, 0.49, 0.51, 0.62], "900 K": [0.52, 0.52, 0.54, 0.69]}, "seebeck_mass_in_electron_masses": {"300 K": [0.66, 0.66, 0.68, 0.87], "600 K": [0.68, 0.69, 0.71, 1.0], "900 K": [0.73, 0.74, 0.76, 1.1]}, "highest_power_factor_over_relaxation_time_1e10_W_per_m_K2_s": {"300 K": 4.9, "600 K": 16, "900 K": 36}, "doping_at_that_power_factor_per_cm3": {"300 K": 5e+19, "600 K": 1e+21, "900 K": 1e+21}, "seebeck_coefficient_at_that_power_factor_microvolt_per_K": {"300 K": 129, "600 K": 60, "900 K": 94}, "with_a_coefficient_of_at_least_100_microvolt_per_K": {"highest_power_factor_over_relaxation_time_1e10_W_per_m_K2_s": {"600 K": 14, "900 K": 34}, "doping_at_that_power_factor_per_cm3": {"600 K": 3e+20, "900 K": 8e+20}, "seebeck_coefficient_at_that_power_factor_microvolt_per_K": {"600 K": 100, "900 K": 101}}, "gap_of_these_bands_eV": 2.43}, "structure": {"cell": {"a": 6.426, "b": 4.468, "c": 7.4}, "sites": [["Mg", "4c", 0.0786, 0.25, 0.119], ["Zr", "4c", 0.0893, 0.25, 0.6308], ["N", "4c", 0.4172, 0.25, 0.6302], ["N", "4c", 0.4194, 0.25, 0.1154]], "relaxed_in": "r²SCAN", "starting_structure": "a calculated one from the Materials Project"}, "ground_state": {"method": "r²SCAN", "program": "dft", "energy_above_hull_meV_per_atom": 41, "magnetic_order": "none"}, "notes_on_the_results": {"notes": ["The bands are r²SCAN's, corrected by a fit to HSE06's own levels at 40 k-points. Near the edges the fit misses a point that is left out of it by about 2 meV, on average.", "The bands have a gap of 2.43 eV, against a gap of 1.79 eV in r²SCAN with spin–orbit coupling.", "Within 0.3 eV of their top, the valence bands have maxima at Γ (one valley).", "The highest power factor is sought among the dopings of 10¹⁷ to 10²¹ per cm³ that give the coefficient the carriers' own sign, and leave the Fermi level within 0.5 eV of the gap. At 600 and 900 K it is still rising at one of those limits. At 600 and 900 K its coefficient is under 100 μV/K in size, so the carriers' own conduction of heat would leave a poor thermoelectric.", "The remaining notes are on the crystal's structure and ground state.", "The crystal lies 41 meV per atom above another structure of this formula, one from the Materials Project in space group I4_1/amd."]}, "run_times": {"this_property": ["r²SCAN+SOC single point with band energies, 6 runs (16 atoms, 54 k-points): from 10 s (bands at 10 k-points) to 31 s (bands at 61 k-points) on 16 vCPUs (AMD EPYC), summing to 2.0 min.", "Gaussian-process model of a hybrid's correction to the bands, 3 runs: 1 s each on 4 vCPUs (AMD EPYC), summing to 3 s.", "HSE06+SOC single point with band energies, 2 runs (16 atoms, 24 k-points, light settings): 69 s (bands at 12 k-points) and 1.8 min (bands at 18 k-points) on 16 vCPUs (AMD EPYC).", "BoltzTraP2, band interpolation and Boltzmann transport (16 atoms, 11 bands, 225 irreducible k-points): 5 s on 4 vCPUs (AMD EPYC).", "BoltzTraP2, band interpolation and search for valleys (16 atoms, 11 bands, 225 irreducible k-points): 2 s on 4 vCPUs (AMD EPYC).", "Together these used 80 vCPU-minutes."]}}